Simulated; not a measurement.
{"formula": "VTe2", "space_group": "C2/m", "property": "surface energy and work function", "of": {"face": "(4 0 -1)", "termination": "Te, with Te at 0.92 Å, V at 1.86 Å, Te at 2.02 Å and V at 2.89 Å beneath it as cut"}, "method": {"name": "r²SCAN+rVV10 on a slab", "program": "dft", "known_error": "In our r²SCAN tests on four faces of Fe and Ni, work functions were 0.25 to 1.0 eV too low, and Fe's mean surface energy matched measurement; other magnets' are untested."}, "notes": ["The slab was started in the crystal's magnetic order, and no other was tried at the face.", "The surface stress is rough: in our test on one face of a metal, it went from 0.8 to 1.9 N/m with the mesh and the thickness.", "Layers, chains or molecules can stay where the learned potential left them, with forces under the limit, so the outer atoms' moves are unsure.", "The moments are sizes, for each element's outermost atoms, however deep those lie. Each is within a sphere whose radius is about 0.4 of its atom's shortest bond, so a change in that bond at the face changes the value by that alone.", "The cut isn't flat, but goes round some atoms.", "The cut breaks 3.1 V–Te (2.77 Å) bonds per nm², for the two new faces together.", "The slab is bare and stoichiometric. A learned potential (PET-OMat) chose its cut and starting positions, from which r²SCAN+rVV10 relaxed it. A reconstruction may have been missed, and no other thickness was tried.", "The values leave out spin–orbit coupling.", "The remaining notes are on the crystal's structure and ground state.", "A real form can lie above another if it is made at high pressure or temperature. DFT can also misrank two forms, as r²SCAN puts rutile above anatase, and hcp Co above bcc.", "r²SCAN+rVV10 can give a metal moments that are too large, or that the real one lacks, and can choose the wrong order.", "r²SCAN's large moments on V made several metals' volumes over 5% too large in our tests."], "caution": "Some of these results are doubtful; see the notes after them.", "values": {"surface_energy_J_per_m2": 0.41, "work_function_eV": 5.29, "tensile_surface_stress_averaged_over_directions_N_per_m": 0.2, "outer_atoms_move_out_from_slab_middle_A": {"Te": -0.99}, "moment_within_spheres_of_topmost_atoms_μB": {"V": 1.44}, "their_moment_within_spheres_in_the_crystal_μB": {"V": 1.61}}, "measured": ["Measured on VTe2 (P-3m1): work function 4.7 eV (film, 1 layer, (001) face, 300 K, synchrotron photoemission)."], "structure": {"cell": {"a": 14.315, "b": 3.788, "c": 9.068, "beta": 108.31}, "sites": [["V", "2a", 0, 0, 0], ["V", "4i", 0.3516, 0, 0.6945], ["Te", "4i", 0.0158, 0, 0.3064], ["Te", "4i", 0.2957, 0, 0.3734], ["Te", "4i", 0.3583, 0, 0.9842]], "relaxed_in": "r²SCAN+rVV10", "starting_structure": "a calculated one from the Materials Project", "slab": {"atoms": 27, "thickness_A": 10.7, "surface_cell": {"a": 3.79, "b": 17.38, "gamma": 83.7}}}, "ground_state": {"method": "r²SCAN+rVV10", "program": "dft", "energy_above_hull_meV_per_atom": 93, "magnetic_order": "ferromagnetic", "kind_of_order_is_decided_in_this_method": false}, "notes_on_the_results": {"notes": ["Relaxing moves Te atoms by up to 1.3 Å, so the values are of a face that has rearranged, and may no longer end as it was cut.", "The remaining notes are on the crystal's structure and ground state.", "The crystal lies 93 meV per atom above another structure of this formula, one built by analogy with a form of MnTe₂, in space group Pa-3.", "The magnetic order is undecided, since the lowest states are too close to rank with confidence."]}, "run_times": {"this_property": ["The learned potential PET-OMat, first guess at the structure, which DFT may not use (9 atoms): 9 s on 4 vCPUs (Intel Xeon).", "The learned potential PET-OMat, screening and relaxations of candidate slabs, 3 runs (at most 96 atoms): from 61 s (1 face) to 2.9 min (15 faces) on 16 vCPUs, summing to 5.5 min.", "r²SCAN+rVV10 relaxation in a fixed cell, 3 runs (spin-polarised, cell with vacuum): from 60 s (18 atoms, 40 k-points, 5 steps) to 4.3 min (27 atoms, 30 k-points, 10 steps) on 16 vCPUs (AMD EPYC), summing to 7.2 min.", "r²SCAN+rVV10 single point, 6 runs (spin-polarised): from 61 s (18 atoms, 90 k-points, cell with vacuum) to 3.1 min (9 atoms, 960 k-points) on 16 vCPUs, summing to 11 min.", "Together these used 6.3 vCPU-hours.", "These runs were for 3 cuts of its faces together."]}}